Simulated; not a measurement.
{"formula": "Li2Ba2PuO6", "space_group": "R-3m", "property": "altermagnetism and spin splitting", "method": {"name": "r²SCAN+U (U = 1 eV on Pu)", "program": "dft", "known_error": "Its classing of a given order agreed with a second analysis for all 137 antiferromagnets in our tests, so it is as sure as the calculated order and structure."}, "notes": ["The values leave out spin–orbit coupling.", "The remaining notes are on the crystal's structure and ground state.", "The moments on plutonium are the spins alone, without the orbital moment, which opposes the spin and is usually as large or larger. The real moments on plutonium, and their order, may be quite different, or they may vanish.", "With spin–orbit coupling a gap in r²SCAN+U is usually too narrow, so it needn't be nearer the real one than the gap without.", "r²SCAN+U can choose the wrong magnetic order, or give one to a crystal that really has none."], "structure": {"cell": {"a": 5.906, "c": 16.025}, "sites": [["Li", "6c", 0, 0, 0.4243], ["Ba", "6c", 0, 0, 0.2262], ["Pu", "3a", 0, 0, 0], ["O", "18h", 0.1579, 0.8421, 0.0799]], "relaxed_in": "r²SCAN+U (U = 1 eV on Pu)", "starting_structure": "a calculated one from the Alexandria database"}, "values": {"is_altermagnet": false, "largest_spin_moment_within_a_sphere_μB": 2.1}, "ground_state": {"method": "r²SCAN+U", "program": "dft", "energy_above_hull_meV_per_atom": 30, "magnetic_order": "antiferromagnetic"}, "notes_on_the_results": {"notes": ["In the calculated order, spins are parallel out to 5.91 Å, and opposed in all of the Pu–Pu pairs at 6.34 Å and in all at 8.66 Å. The real crystal's pattern can be another.", "It isn't an altermagnet, since a translation takes one spin's atoms to the other's, which makes the two spins' bands the same at every k-point. None of the orders that were searched is one."]}}